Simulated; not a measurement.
{"formula": "Al2SbAs", "space_group": "I-42d", "property": "lattice thermal conductivity", "of": {"temperature_K": 600}, "method": {"name": "the phonons' Boltzmann equation with three-phonon, four-phonon and isotope scattering, and wave-like tunnelling between branches, on forces from r²SCAN+rVV10", "program": "The DFT code, phono3py 4.13 and FourPhonon 1.3, with our own scripts for the force constants", "known_error": "In our test of r²SCAN near 300 K on 44 crystals that are bonded in three dimensions, it lay typically 13% above single crystals' measured values and 50% above polycrystals', and one in ten was off by a factor of 2."}, "notes": ["Sb and As are ordered here on sites with like surroundings, over which a real sample may mix them at random. The conductivity is the ordered model's. Scattering by disorder is left out, so the disordered alloy's may be several times lower, above all where it mixes unlike masses.", "The conductivity is a mean over directions, for the perfect lattice as it is at 0 K, whether or not that survives to this temperature.", "The force constants were fitted to the forces in 140 randomly displaced supercells, with Born charges found by perturbation theory with r²SCAN.", "The strongest bonds set the cubic forces' share, which says little of a loosely held atom.", "The carriers' medians are weighted by the heat that each mode carries, and that of the free path needn't be the product of the other two. These medians follow whichever modes still carry the heat, so more scattering can raise them.", "Branches are counted from the lowest at each wavevector.", "The phonons' mesh has 1,210 wavevectors, and a listed mode's share of the heat is that of all its equivalent wavevectors together. The modes nearest Γ also stand for the longer waves that the mesh misses, so their shares, and those of the lowest frequencies, depend on the mesh. The four-phonon rates are sampled at random, so the lifetime and share of a mode that is scattered mostly that way can be far off.", "Tunnelling between branches is in the conductivity, and is left out of the shares of the heat and of the medians. Tunnelling isn't calculated again for any figure in grains, with one isotope or without four-phonon scattering.", "The grains' walls are taken to scatter every phonon.", "Wavevectors q are in the reciprocal axes of the conventional cell.", "The values leave out spin–orbit coupling.", "The remaining notes are on the crystal's structure and ground state.", "The gap in r²SCAN+rVV10 is typically 20 to 30% too narrow, by our tests.", "With spin–orbit coupling a gap in r²SCAN+rVV10 is usually too narrow, so it needn't be nearer the real one than the gap without."], "values": {"conductivity_W_per_m_K": 17, "conductivity_by_axis_W_per_m_K": {"a": 18, "b": 18, "c": 17}, "isotopically_pure_conductivity_W_per_m_K": 18, "conductivity_in_100_nm_grains_W_per_m_K": 7.5, "lattice_thermal_diffusivity_mm2_per_s": 11, "isochoric_heat_capacity_MJ_per_m3_K": 1.56, "heat_carriers": {"median_free_path_nm": 170, "median_speed_km_per_s": 2.6, "median_lifetime_ps": 66, "percent_of_heat_capacity_that_carries_half_the_heat": 1.3}, "frequency_below_which_heat_is_carried_cm-1": {"50%": 52, "90%": 106}, "percent_of_heat_by_frequency_cm-1": {"0 to 20": 9, "20 to 40": 22, "40 to 60": 29, "60 to 80": 18, "80 to 100": 8, "100 to 120": 8, "120 to 140": 3, "over 140": 3}, "percent_of_heat_by_branch": {"1": 27, "2": 29, "3": 20, "4": 2, "5": 3, "6": 4, "7 to 24": 14}, "modes_that_carry_the_most_heat": [{"branch": 3, "at": "q = (1/11, 0, 1/5)", "equivalent_wavevectors": 8, "frequency_cm-1": 41, "speed_km_per_s": 5.1, "lifetime_ps": 110, "percent_of_heat": 3.6}, {"branch": 3, "at": "q = (1/11, 0, 0)", "equivalent_wavevectors": 4, "frequency_cm-1": 26, "speed_km_per_s": 5.0, "lifetime_ps": 170, "percent_of_heat": 2.9}, {"branch": 3, "at": "q = (1/11, 1/11, 1/5)", "equivalent_wavevectors": 8, "frequency_cm-1": 52, "speed_km_per_s": 5.4, "lifetime_ps": 73, "percent_of_heat": 2.3}, {"branch": 2, "at": "q = (1/11, 0, 0)", "equivalent_wavevectors": 4, "frequency_cm-1": 18, "speed_km_per_s": 3.3, "lifetime_ps": 300, "percent_of_heat": 2.2}, {"branch": 1, "at": "q = (1/11, 0, 0)", "equivalent_wavevectors": 4, "frequency_cm-1": 17, "speed_km_per_s": 3.3, "lifetime_ps": 270, "percent_of_heat": 2.0}, {"branch": 3, "at": "q = (1/11, 1/11, 0)", "equivalent_wavevectors": 4, "frequency_cm-1": 40, "speed_km_per_s": 5.2, "lifetime_ps": 110, "percent_of_heat": 1.9}, {"branch": 2, "at": "q = (1/11, 0, 1/5)", "equivalent_wavevectors": 8, "frequency_cm-1": 27, "speed_km_per_s": 3.4, "lifetime_ps": 100, "percent_of_heat": 1.5}, {"branch": 1, "at": "q = (1/11, 0, 1/5)", "equivalent_wavevectors": 8, "frequency_cm-1": 19, "speed_km_per_s": 2.4, "lifetime_ps": 200, "percent_of_heat": 1.5}], "heat_capacity_weighted_anharmonic_linewidth_percent_of_frequency": 0.68, "cubic_forces_at_classical_thermal_displacements_percent_of_harmonic": 24, "four_phonon_percent_of_heat_carrying_phonons_scattering": 25, "tunnelling_percent_of_conductivity": 1}, "structure": {"cell": {"a": 5.914, "c": 11.784}, "sites": [["Al", "8d", 0.2763, 0.25, 0.125], ["Sb", "4a", 0, 0, 0], ["As", "4b", 0, 0, 0.5]], "relaxed_in": "r²SCAN+rVV10", "starting_structure": "a calculated one from the Alexandria database"}, "ground_state": {"method": "r²SCAN+rVV10", "program": "dft", "energy_above_hull_meV_per_atom": 18, "magnetic_order": "none"}, "notes_on_the_results": {"notes": ["The conductivity would be 40% higher without four-phonon scattering, and 1% higher in the relaxation-time approximation.", "Our own correction for the longest sound waves, which phono3py's mesh samples poorly, gives 10% of the conductivity.", "A separate calculation of its harmonic spectrum, by frozen waves, found no imaginary mode at its own wavevectors."]}, "run_times": {"this_property": ["Drawing of randomly displaced supercells: 1 s on 4 vCPUs (Intel Xeon).", "r²SCAN+rVV10 single point, 116 runs: from 5 s (32 atoms, 9 k-points) to 53 s (40 atoms, 9 k-points) on 16 vCPUs, summing to 19 min.", "r²SCAN+rVV10 single point, 28 runs (24 atoms): from 12 s (9 k-points) to 18 s (12 k-points) on 4 vCPUs (AMD EPYC), summing to 7.0 min.", "r²SCAN DFPT permittivity and Born charges with their ground state (8 atoms, 75 k-points, 7×7×7 k-mesh for the density and further k-points of its own for the field's response): 73 s on 4 vCPUs (AMD EPYC).", "phono3py and FourPhonon, phonon Boltzmann transport with three-phonon scattering and randomly sampled four-phonon processes, after a fit of force constants to given forces (8 atoms, 1,210 three-phonon q-points): 3.8 min on 16 vCPUs (Intel Xeon).", "Together these used 6.6 vCPU-hours."]}}